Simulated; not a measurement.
{"formula": "SrBi2Nb2O9", "space_group": "Cmc2_1", "property": "point defect", "of": {"defect": "Nb vacancy"}, "method": {"name": "HSE06 supercell at one k-point, with the atoms held where r²SCAN left them after a search in PBEsol, and corrected for its size", "program": "VASP 6.6.1, with our DFT code for the band gap and the permittivities, and pydefect 0.10.1 for the correction"}, "notes": ["Charges from +1 to −5 were calculated, in a supercell of 112 atoms whose images lie 11.2 Å apart. There, at one mean-value k-point, away from Γ, VASP relaxed 59 defect structures with PBEsol, and then, with r²SCAN, the best at each charge that the defect held. A relaxation stops, often at its first step in the second functional, once it is predicted to gain under 4 meV more in the first or 8 meV in the second, and that gain is counted. One that runs out of steps may have up to 50 meV left. The size correction (after Kumagai and Oba) uses a static permittivity of 49 to 185 by axis.", "Each charge's spin was chosen at a k-point that splits degenerate levels, and in PBEsol unless another came close there, so a higher one may be the true one. Only the nearest neighbours are listed, so longer bonds may be left out.", "In such a compound of Bi and Nb, HSE06's gap may be too wide as well as too narrow, and the levels' depths err with it."], "caution": "Some of these results are doubtful; see the notes after them.", "structure": {"cell": {"a": 24.981, "b": 5.573, "c": 5.591}, "sites": [["Sr", "4a", 0, 0.25, 0], ["Bi", "8b", 0.1998, 0.2188, 0.078], ["Nb", "8b", 0.0835, 0.2504, 0.4966], ["O", "4a", 0, 0.297, 0.4636], ["O", "8b", 0.0675, 0.0188, 0.7378], ["O", "8b", 0.0847, 0.4754, 0.1987], ["O", "8b", 0.1567, 0.1833, 0.4613], ["O", "8b", 0.2501, 0.479, 0.2829]], "relaxed_in": "r²SCAN", "starting_structure": "a calculated one from the Materials Project"}, "values": {"host_band_gap_eV": 3.64, "stable_charges": null, "transition_levels": [{"charges": "+1/0", "above_valence_band_eV": 0.95, "below_conduction_band_eV": 2.69}, {"charges": "0/-1", "above_valence_band_eV": 1.45, "below_conduction_band_eV": 2.18}, {"charges": "-1/-2", "above_valence_band_eV": null, "below_conduction_band_eV": null}, {"charges": "-2/-5", "above_valence_band_eV": null, "below_conduction_band_eV": null}]}, "ground_state": {"method": "r²SCAN", "program": "our DFT code", "energy_above_hull_meV_per_atom": 0, "magnetic_order": "none"}, "notes_on_the_results": {"notes": ["VASP then ran HSE06 on seven of the defect's structures and on the perfect cell, with the atoms held. Those are the states that were stable in r²SCAN or might become so, and the hybrid hasn't tested any other charge. The valence-band top is the perfect cell's highest level, moved by r²SCAN's step from its k-point to the true top, and the gap of 3.6 eV is HSE06's by our DFT code. These values leave out spin–orbit coupling, which widens the ground state's gap by 0.02 eV.", "The study in r²SCAN has these doubts. The closed shell at a charge of −3 came out unstable beside a stable open one, from whose structure it wasn't started. So a lower form or spin of it may have been missed, and its energy and levels aren't settled. That charge may be the lowest in mid-gap, so the energy there isn't settled. With the Fermi level at the valence-band top, Bi on Nb's site and a distant vacancy of Bi together cost 2.0 eV less, so there this vacancy may turn into such a pair. The hybrid ran only on its structures, so a level beside a charge of −3 isn't settled here either.", "A hybrid can put a charge's structures and spins in another order than r²SCAN does, and tends to favour bonds between anions. So any other one that r²SCAN had relaxed was to be repeated too, if by r²SCAN's differences of energy it would come within 0.2 eV of being stable in HSE06, or within 0.8 eV where it has more such bonds than r²SCAN's choice. That added one run, at a charge of −1, but that changes none of the stable states.", "The level (+1/0) lies 0.95 eV above the valence-band top and 2.69 eV below the conduction-band bottom. (0/−1) lies 1.45 eV above the valence-band top and 2.18 eV below the conduction-band bottom.", "At a charge of −5, its 6 nearest O (at first 1.88 to 2.12 Å away) move about 0.2 Å outwards. At a charge of −2, with one unpaired electron and 92% of the atoms' spin on two O, one O atom nearby moves 1.8 Å, and then has 1 O at 1.34 Å. At a charge of −1, with two unpaired electrons and 94% of the atoms' spin on two O, one O atom nearby moves 1.4 Å, and then has 1 O at 1.22 Å. At a charge of 0, with one unpaired electron and 78% of the atoms' spin on two O, one O atom nearby moves 1.7 Å, and then has 2 O at 1.33 to 1.39 Å. At a charge of +1, one O atom nearby moves 1.9 Å, into the empty site, and then has 2 O at 1.40 to 1.51 Å, while one other O atom moves 1.2 Å, and 4 atoms have between them formed 3 O–O bonds of 1.40 to 1.51 Å.", "At a charge of −1, HSE06 leaves a force of 1.4 eV/Å, net of any in the perfect cell, on an atom, so that state might gain up to some tenths of an eV by relaxing.", "At a charge of −3 or above, the vacancy's holes can bond the anions around it in many ways. So further starting structures brought those anions together, or moved one towards the empty site. The most promising new structures, if any, were also relaxed in r²SCAN, and count where it finds them clearly lower. A still lower one isn't ruled out. At a charge of −5 the correction for the cell's size is 1.0 eV. It takes the charge as a point, and hasn't been tested here at so high a charge, so what rests on that state is less sure than usual.", "Separate calculations, on this crystal or similar ones, suggest that, at a charge of +1, −3 or −4, the vacancy may have a lower structure than this search found. So the values that this is estimated to change most aren't given, and others may be off by some tenths of an eV. The other values and notes are for the structures that were found, which may persist behind a barrier that wasn't calculated.", "The remaining notes are on the crystal's structure and ground state.", "Without spin–orbit coupling, a wide gap in r²SCAN of an oxide of Bi is typically within about 10% of the measured edge of absorption."], "on_the_method": {"known_error": "This sort of defect wasn't checked systematically, but donors' levels deeper than 0.1 eV were 0.3 eV from measured ones on average, and anion vacancies' 0.5 eV."}}, "run_times": {"this_property": ["Our DFT code, r²SCAN single point (28 atoms, 36 k-points): 16 s on 4 vCPUs (Intel Xeon 6975P-C).", "Our DFT code, HSE06 single point (28 atoms, 36 k-points): 2.2 min on 16 vCPUs (AMD EPYC).", "Our DFT code, HSE06 single point with band energies (28 atoms, 36 k-points, bands at 1 k-point): 3.3 min on 16 vCPUs (AMD EPYC).", "Our DFT code, r²SCAN single point with band energies (28 atoms, 72 k-points, bands at 4 k-points): 15 s on 16 vCPUs (AMD EPYC).", "Our DFT code, r²SCAN DFPT Γ-point phonons, permittivity and Born charges with their ground state (28 atoms, 48 k-points, further k-points of its own for the field's response): 3.0 min on 16 vCPUs (AMD EPYC).", "pydefect, finite-size charge corrections, 73 runs: 2 to 4 s each on 4 vCPUs (AMD EPYC), summing to 3.5 min.", "Its runs, timed or not, include those on the perfect crystal, and the semilocal search for the defect's structures."]}}